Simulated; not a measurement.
{"formula": "C17H15ClO2S", "space_group": "P-1", "property": "refractive index and optical absorption", "method": {"name": "r²SCAN+rVV10 by independent particles, moved to HSE06's gap, without excitons, local fields, phonons or spin–orbit coupling", "program": "dft", "known_error": "In our tests on three crystals of molecules or rare-gas atoms the refractive index was 6 to 9% too high, partly because their relaxed cells are denser than the measured ones."}, "notes": ["Local fields, which are strong in a molecule or a molecular ion, would lower the index most along its bonds, and can halve the birefringence, though they hardly changed a carbonate's.", "The onsets rest on HSE06's gap, which is too narrow in such crystals, and leave out excitons, which lower a real edge and so take back much of that error, or reverse it. In our two tests, that gap lay 0.3 and 0.4 eV above the measured edge of absorption.", "Coordinates of k are in the reciprocal axes of the conventional cell.", "The remaining notes are on the crystal's structure and ground state.", "In a crystal of molecules, the gap in r²SCAN+rVV10 was typically 35 to 45% narrower than by G₀W₀ in our tests."], "structure": {"cell": {"a": 5.973, "b": 9.916, "c": 12.549, "alpha": 83.95, "beta": 80.02, "gamma": 84.72}, "sites": [["C", "2i", -0.0094, 0.2756, 0.495], ["C", "2i", 0.0026, 0.0591, 0.2819], ["C", "2i", 0.0412, 0.817, 0.5752], ["C", "2i", 0.038, 0.6468, 0.0718], ["C", "2i", 0.0489, 0.1317, 0.0696], ["C", "2i", 0.1013, 0.1632, 0.3263], ["C", "2i", 0.1707, 0.7059, 0.4014], ["C", "2i", 0.1749, 0.815, 0.9303], ["C", "2i", 0.1857, 0.977, 0.6458], ["C", "2i", 0.1842, 0.2968, 0.925], ["C", "2i", 0.1836, 0.3485, 0.4612], ["C", "2i", 0.2189, 0.7019, 1.0005], ["C", "2i", 0.2281, 0.1845, 0.9968], ["C", "2i", 0.2923, 0.2376, 0.2952], ["C", "2i", 0.3349, 0.3304, 0.3638], ["C", "2i", 0.3555, 0.0752, 0.646], ["C", "2i", 0.4601, 0.5884, 0.6685], ["H", "2i", 0.1141, 0.6315, 0.3558], ["H", "2i", 0.1882, 0.8017, 0.3501], ["H", "2i", 0.2181, 0.4217, 0.5138], ["H", "2i", 0.3138, 0.8629, 0.8765], ["H", "2i", 0.3217, 0.3394, 0.867], ["H", "2i", 0.2978, 0.142, 0.7106], ["H", "2i", 0.3418, 0.6711, 0.4177], ["H", "2i", 0.322, 0.6442, 0.7186], ["H", "2i", 0.3913, 0.6571, 1.0006], ["H", "2i", 0.3992, 0.1365, 0.9938], ["H", "2i", 0.3854, 0.135, 0.5675], ["H", "2i", 0.4058, 0.2236, 0.2194], ["H", "2i", 0.3954, 0.5623, 0.5977], ["H", "2i", 0.5178, 0.0227, 0.6607], ["H", "2i", 0.5016, 0.4932, 0.716], ["O", "2i", 0.2162, 0.9017, 0.5585], ["O", "2i", 0.3582, 0.9615, 0.1502], ["S", "2i", 0.1045, 0.984, 0.1604], ["Cl", "2i", 0.0949, 0.5054, 0.1599]], "relaxed_in": "r²SCAN+rVV10", "starting_structure": "a measured one from the Crystallography Open Database"}, "values": {"refractive_index_at_long_wavelengths": 1.8, "electronic_permittivity": 3.23, "refractive_index_at_589_nm": 1.85, "refractive_index_at_589_nm_by_polarisation": {"at 43° from a": 1.78, "at 38° from b": 1.79, "at 47° from a": 1.97}, "birefringence_at_long_wavelengths": 0.168, "birefringence_at_589_nm": 0.192, "abbe_number": 21, "onset_of_direct_absorption_at_1_per_μm_eV": 4.34, "onset_above_band_gap_eV": 0.17, "onset_of_direct_absorption_at_10_per_μm_eV": 4.56, "direct_absorption_at_589_nm_per_μm": 0, "efficiency_of_an_ideal_solar_cell_0.5_μm_thick_by_direct_absorption_percent": 0.0}, "ground_state": {"method": "r²SCAN+rVV10", "program": "dft", "energy_above_hull_meV_per_atom": 207, "magnetic_order": "none"}, "notes_on_the_results": {"notes": ["Every transition is moved up by 0.77 eV, which makes the least direct gap 4.30 eV, as in HSE06. The band gap in HSE06 is 4.17 eV, and without phonons nothing is absorbed between the two.", "The transition across r²SCAN+rVV10's least direct gap, at a point near k = (0.5, 0.23, 0.22), is weak: its Kane energy 2|p|²/m is 0.05 eV, as a mean over polarisations. The first transition at that point whose mean Kane energy is 1 eV or more lies 0.24 eV higher.", "Some polarisation reaches 1 per μm at 4.31 eV, and at 4.60 eV all of them do, a spread of 0.29 eV. The first polarisation lies at 28° from a and the last at 34° from c, 82° apart.", "Up to 11 eV, the mean ε₂, smoothed by 0.1 eV, has peaks of 4.4 at 5.0 eV, 4.5 at 5.8 eV and 1.6 at 7.6 eV."]}, "run_times": {"this_property": ["HSE06 single point with band energies (72 atoms, 8 k-points, bands at 5 k-points): 57 s on 32 vCPUs (Intel Xeon).", "r²SCAN+rVV10 single point with independent-particle optics (72 atoms, 24 k-points, 12-point k-mesh for the optics, 283 bands, k·p interpolation between the k-points): 63 s on 16 vCPUs (Intel Xeon).", "r²SCAN+rVV10 single point with independent-particle optics (72 atoms, 24 k-points, 1 k-point for the optics, 109 empty bands): 46 s on 16 vCPUs (Intel Xeon).", "Together these used 59 vCPU-minutes."]}}